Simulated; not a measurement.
{"formula": "Zn2MoO4(TeO3)", "space_group": "P2_1", "property": "point defect", "of": {"defect": "O vacancy", "site": ["O", "2a", 0.2522, 0.9891, 0.0487]}, "method": {"name": "r²SCAN supercell at one k-point, searched from several starting structures in PBEsol, corrected for its size, and set against HSE06's band edges", "program": "VASP 6.6.1, with our DFT code for the band edges and the permittivity, and pydefect 0.10.1 for the correction", "known_error": "Seven anion vacancies' levels were 0.6 eV from measured ones on average; formation energies were 0.5 eV off for Schottky and Frenkel pairs, nearly all in halides, and a like calculation of neutral oxygen vacancies was 0.8 eV off."}, "notes": ["The remaining notes are on the crystal's structure and ground state.", "In a wide-gap oxide of Ti, V, Nb, Ta, Mo or W, the gap in r²SCAN is typically 0 to 15% below the measured edge of absorption, by our tests."], "caution": "Some of these results are doubtful; see the notes after them.", "values": {"host_band_gap_eV": 4.8, "stable_charges": [2, 0], "transition_levels": [{"charges": "+2/0", "above_valence_band_eV": 2.7, "below_conduction_band_eV": 2.1}], "formation_energy_with_fermi_level_at_valence_band_top_eV": {"+2": -3.85, "+1": -1.05, "0": 1.55, "-1": 6.38}, "formation_energy_with_fermi_level_in_mid_gap_eV": 0.95, "growth_for_these_energies": {"favours_the_defect": "most", "chemical_potentials_from_elements_at_0_K_eV": {"O": -1.73}, "in_equilibrium_with": ["elemental Te", "solid ZnO from the Materials Project", "solid ZnMoO₄ from the Materials Project"]}, "opposite_growth": {"chemical_potentials_from_elements_at_0_K_eV": {"O": -1.1}, "in_equilibrium_with": ["O₂ gas at 1000 K and 1 bar"], "adds_to_formation_energy_eV": 0.63}, "capture_of_a_carrier": {"charge_before": 0, "captures": "hole", "zero_phonon_line_eV": 2.6, "relaxation_energy_eV": 1.33, "mean_phonon_energy_meV": 37, "huang_rhys_factor": null, "classical_barrier_to_nonradiative_capture_eV": 0.3, "emission_peak_if_radiative_eV": 1.27, "emission_width_at_300_K_eV": 0.67}}, "structure": {"cell": {"a": 5.163, "b": 8.43, "c": 7.267, "beta": 99.53}, "sites": [["Zn", "2a", 0.0233, 0, 0.2616], ["Zn", "2a", 0.4476, 0.176, 0.9859], ["Mo", "2a", 0.4227, 0.67, 0.4832], ["Te", "2a", 0.0141, 0.8886, 0.8574], ["O", "2a", 0.1882, 0.346, 0.954], ["O", "2a", 0.2057, 0.6972, 0.8689], ["O", "2a", 0.2212, 0.5204, 0.5522], ["O", "2a", 0.2454, 0.8484, 0.4473], ["O", "2a", 0.2522, 0.9891, 0.0487], ["O", "2a", 0.2872, 0.1935, 0.3453], ["O", "2a", 0.4966, 0.1096, 0.7337]], "relaxed_in": "r²SCAN", "starting_structure": "a measured one from the Crystallography Open Database"}, "ground_state": {"method": "r²SCAN", "program": "our DFT code", "energy_above_hull_meV_per_atom": 0, "magnetic_order": "none"}, "notes_on_the_results": {"notes": ["Charges from +2 to −2 were calculated, in a supercell of 66 atoms whose images lie 9.6 Å apart. There, at one mean-value k-point, away from Γ, VASP relaxed 16 defect structures with PBEsol, and then, with r²SCAN, the best at each charge that the defect held. A relaxation stops, often at its first step in the second functional, once it is predicted to gain under 4 meV more in the first or 8 meV in the second, and that gain is counted. One that runs out of steps may have up to 50 meV left. The size correction (after Kumagai and Oba) uses a static permittivity of 9.0 to 11.9 by axis. Of three sites it is on the one that is lowest at a charge of +2, by 0.68 and 0.72 eV in PBEsol. Its other charges were started only there, and on another site its levels may differ. Of the seven sites that O has, only three were calculated.", "Aligned by the mean electrostatic potential, HSE06's valence-band top lies 0.64 eV below r²SCAN's, and its conduction-band bottom 0.35 eV above r²SCAN's, whose gap is 3.81 eV with the supercell's settings. These values leave out spin–orbit coupling, which hardly changes the ground state's gap. Unless it is said below, a deep level stays put while those edges move, so its depth changes by that edge's shift.", "The level (+2/0) takes more than one electron at once (negative U), and there the charge +1 lies 0.10 eV higher. No negative state was found to be stable in the gap (though the crossing (0/−2) lies only 0.01 eV inside the conduction band).", "At a charge of +2, its nearest Te (at first 1.90 Å away) moves about 0.4 Å outwards, and its 2 nearest Zn (at first 1.97 to 2.10 Å away) move by 0.1 to 0.9 Å outwards. At a charge of 0, its nearest Te (at first 1.90 Å away) moves about 0.3 Å inwards, and its 2 nearest Zn (at first 1.97 to 2.10 Å away) move by up to 0.3 Å outwards and 0.3 Å inwards.", "At a charge of 0 the defect can capture a hole from the valence-band top, which frees 2.60 eV. The atoms then move, by 10.8 amu^½ Å in mass-weighted distance, and give 1.33 eV to phonons, so the emission peaks at 1.27 eV. Of that relaxation, 0.33 eV is the correction for the cell's size, mostly for the ions' polarisation beyond it. The motion and its forces are only those within the cell. By the forces that set off that motion, the phonons' mean energy is 37 meV, and so the Huang–Rhys factor is 36. That makes the band 0.52 eV wide at half its height in the cold, and 0.67 eV at 300 K. The two states' parabolas cross 0.30 eV up, which is the classical barrier to capture without light. Any error in HSE06's gap passes into these energies. This capture is at the level (+1/0), 2.60 eV above the valence-band top and 2.20 eV below the conduction-band bottom. That isn't among the levels above, since the state at a charge of +1 misses being stable by 0.10 eV where it comes nearest. In that state, with one unpaired electron and 62% of the atoms' spin on one Te, its nearest Te (at first 1.90 Å away) moves about 0.05 Å inwards, and its 2 nearest Zn (at first 1.97 to 2.10 Å away) move by 0.2 to 0.9 Å outwards. Stiff modes rule the phonons' mean energy, and far softer ones the atoms' motion, so that Huang–Rhys factor can't be trusted. The hole is taken from its band's edge, though by this method it first traps itself in this crystal, by 0.62 eV, which would lower the zero-phonon line by as much. In our tests in GaN, this method's emission peaks were 0.15 to 0.9 eV too low.", "These numbers aren't settled, and are only for information. With the Fermi level at the valence-band top, the formation energy came out at 11.18 eV at a charge of −2.", "O₂ is taken as no richer than at 1000 K and 1 bar, and all else is at 0 K. With the Fermi level less than 1.92 eV above the valence-band top its energy is below zero, so it would form until it had pushed the Fermi level back.", "At a charge of −1, where it isn't stable, the last carriers may be the band's own, which only so small a cell holds near the defect. In such a compound of Mo, HSE06's gap may be too wide as well as too narrow, and the levels' depths err with it. The edges' error also passes into the formation energies of charged states, and of those with a shallow or localised carrier."]}, "run_times": {"this_property": ["Our DFT code, r²SCAN single point (22 atoms, 36 k-points): 15 s on 4 vCPUs (AMD EPYC).", "Our DFT code, HSE06 single point with band energies (22 atoms, 20 k-points, bands at 1 k-point): 78 s on 16 vCPUs (AMD EPYC).", "Our DFT code, r²SCAN single point with band energies (22 atoms, 72 k-points, bands at 4 k-points): 12 s on 16 vCPUs (AMD EPYC).", "Our DFT code, r²SCAN DFPT Γ-point phonons, permittivity and Born charges with their ground state (22 atoms, 36 k-points, further k-points of its own for the field's response): 92 s on 16 vCPUs (AMD EPYC).", "pydefect, finite-size charge corrections, 19 runs: 2 to 3 s each on 4 vCPUs, summing to 41 s.", "Its runs, timed or not, include those on the perfect crystal, and any on an element, but not those behind its hull of competing phases."]}}